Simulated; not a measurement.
{"formula": "BaGe(PO4)2", "space_group": "C2/m", "property": "point defect", "of": {"defect": "Sb on Ge's site"}, "method": {"name": "r²SCAN supercell at one k-point, searched from several starting structures in PBEsol, relaxed in VASP, given its energies by single points in our DFT code, corrected for its size, and set against HSE06's band edges", "program": "VASP 6.6.1 for the supercells' structures, with our DFT code for their energies, our DFT code for the band edges and the permittivity, and pydefect 0.10.1 for the correction", "known_error": "Twenty donors' levels were 0.15 eV from measured ones on average, but the seven deeper than 0.1 eV were 0.4 off and the worst 1.4; formation energies were 0.5 eV off for Schottky and Frenkel pairs, nearly all in halides, and a like calculation of neutral oxygen vacancies was 0.8 eV off. All those tests but the oxygen vacancies' had VASP's energies for the supercells, and not our DFT code's. The cells weren't relaxed again in our DFT code, which would usually change the energies only slightly. A capture's relaxation and emission peak are more sensitive to that."}, "notes": ["Charges from +1 to −1 were calculated, in a supercell of 96 atoms whose images lie 10.6 Å apart. There, at one mean-value k-point, away from Γ, VASP relaxed twelve defect structures with PBEsol, and then, with r²SCAN, the best at each charge that the defect held. A relaxation stops, often at its first step in the second functional, once it is predicted to gain under 4 meV more in the first or 8 meV in the second, and that gain is counted. One that runs out of steps may have up to 50 meV left. The size correction (after Kumagai and Oba) uses a static permittivity of 7.1 to 10.5 by axis.", "The remaining notes are on the crystal's structure and ground state.", "The gap in r²SCAN is typically 20 to 30% too narrow, by our tests."], "caution": "Some of these results are doubtful; see the notes after them.", "structure": {"cell": {"a": 7.978, "b": 5.091, "c": 7.735, "beta": 95.07}, "sites": [["Ba", "2a", 0, 0, 0], ["Ge", "2c", 0, 0, 0.5], ["P", "4i", 0.3694, 0, 0.696], ["O", "4i", 0.2291, 0, 0.5493], ["O", "4i", 0.3174, 0, 0.8794], ["O", "8j", 0.0189, 0.253, 0.3244]], "relaxed_in": "r²SCAN", "starting_structure": "a measured one from the Crystallography Open Database"}, "values": {"host_band_gap_eV": 6.54, "stable_charges": [1, -1], "transition_levels": [{"charges": "+1/-1", "above_valence_band_eV": 3.81, "below_conduction_band_eV": 2.73}], "formation_energy_with_fermi_level_at_valence_band_top_eV": {"+1": -2.76, "0": 1.47, "-1": 4.86}, "formation_energy_with_fermi_level_in_mid_gap_eV": 0.51, "growth_for_these_energies": {"favours_the_defect": "most", "chemical_potentials_from_elements_at_0_K_eV": {"Sb": -1.79, "Ge": -3.07}, "in_equilibrium_with": ["solid Ba₂P₂O₇ from the Materials Project", "solid SbPO₄ from the Materials Project", "solid SbO(PO₄) from the Materials Project"]}, "capture_of_a_carrier": {"charge_before": -1, "captures": "hole", "zero_phonon_line_eV": 3.39, "relaxation_energy_eV": 1.64, "mean_phonon_energy_meV": 64, "huang_rhys_factor": null, "classical_barrier_to_nonradiative_capture_eV": 0.47, "emission_peak_if_radiative_eV": 1.75, "emission_width_at_300_K_eV": 0.83}}, "ground_state": {"method": "r²SCAN", "program": "our DFT code", "energy_above_hull_meV_per_atom": 0, "magnetic_order": "none"}, "notes_on_the_results": {"notes": ["Aligned by the mean electrostatic potential, HSE06's valence-band top lies 0.85 eV below r²SCAN's, and its conduction-band bottom 0.38 eV above r²SCAN's, whose gap is 5.31 eV with the supercell's settings. Unless it is said below, a deep level stays put while those edges move, so its depth changes by that edge's shift.", "The formation energies and levels are from single points in our DFT code with r²SCAN, at the same k-point, on the structures that VASP relaxed: the perfect cell's and the defect's at charges of +1, 0 and −1. The elements' energies are our DFT code's too, as the chemical potentials are. The structures, the spins, the orbitals that decide which states count and the relaxation that follows a capture are VASP's. So are r²SCAN's own gap and band edges above, and the energy by which the perfect crystal traps a carrier, which therefore compares only roughly with the energies here.", "The level (+1/−1) takes more than one electron at once (negative U), and there the charge 0 lies 0.42 eV higher.", "At a charge of +1, it has 6 O at 1.93 to 1.96 Å, where Ge had 6 O at 1.83 to 1.89 Å. At a charge of −1, it has 5 O at 2.09 to 2.35 Å, where Ge had 6 O at 1.83 to 1.89 Å (of which 1 O is now 2.55 Å away), and lies 0.3 Å off the site, and 2 O atoms have moved 1.0 Å away from the defect's site.", "At a charge of −1 the defect can capture a hole from the valence-band top, which frees 3.39 eV. The atoms then move, by 7.9 amu^½ Å in mass-weighted distance, and give 1.64 eV to phonons, so the emission peaks at 1.75 eV. Of that relaxation, 0.42 eV is the correction for the cell's size, mostly for the ions' polarisation beyond it. The motion and its forces are only those within the cell. By the forces that set off that motion, the phonons' mean energy is 64 meV, and so the Huang–Rhys factor is 26. That makes the band 0.76 eV wide at half its height in the cold, and 0.83 eV at 300 K. The two states' parabolas cross 0.47 eV up, which is the classical barrier to capture without light. Any error in HSE06's gap passes into these energies. This capture is at the level (0/−1), 3.39 eV above the valence-band top and 3.15 eV below the conduction-band bottom. That isn't among the levels above, since the state at a charge of 0 misses being stable by 0.42 eV where it comes nearest. In that state, with one unpaired electron and 37% of the atoms' spin on one Sb, it has 6 O at 2.03 to 2.11 Å, where Ge had 6 O at 1.83 to 1.89 Å. Stiff modes rule the phonons' mean energy, and far softer ones the atoms' motion, so that Huang–Rhys factor can't be trusted. The hole is taken from its band's edge, though by this method it first traps itself in this crystal, by 0.77 eV, which would lower the zero-phonon line by as much. In our tests in GaN, this method's emission peaks were 0.15 to 0.9 eV too low.", "O₂ is taken as no richer than at 1000 K and 1 bar, and all else is at 0 K. With the Fermi level less than 2.76 eV above the valence-band top, or less than 1.68 eV below the conduction-band bottom, its energy is below zero, so it would form until it had pushed the Fermi level back.", "Only the nearest neighbours are listed, so longer bonds may be left out. HSE06 often makes so wide a gap too narrow, by a few tenths of an eV or, in the widest, by over 2 eV, so levels may lie further from one edge or both than is given, and one just inside the true gap may be missed. The edges' error also passes into the formation energies of charged states, and of those with a shallow or localised carrier."]}, "run_times": {"this_property": ["Our DFT code, r²SCAN single point, 5 runs: from 8 s (12 atoms, 64 k-points) to 1.9 min (96 atoms, 1 k-point) on 4 vCPUs, summing to 4.0 min.", "Our DFT code, HSE06 single point with band energies (12 atoms, 36 k-points, bands at 2 k-points): 40 s on 16 vCPUs (AMD EPYC).", "Our DFT code, r²SCAN single point with band energies (12 atoms, 147 k-points, bands at 4 k-points): 11 s on 4 vCPUs (AMD EPYC).", "Our DFT code, r²SCAN DFPT Γ-point phonons, permittivity and Born charges with their ground state (12 atoms, 64 k-points, further k-points of its own for the field's response): 19 s on 16 vCPUs (AMD EPYC).", "pydefect, finite-size charge corrections, 12 runs: 2 to 5 s each on 4 vCPUs, summing to 37 s.", "Its runs, timed or not, include those on the perfect crystal, and any on an element, but not those behind its hull of competing phases."]}}